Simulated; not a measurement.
{"formula": "MnZrV2O6", "space_group": "P1", "property": "magnetocrystalline anisotropy and orbital moments", "method": {"name": "r²SCAN with spin–orbit coupling, in the projected form, by second variation, without the spins' canting", "program": "dft", "known_error": "Our tests hardly cover such a crystal, and so don't give its error. r²SCAN has no unique form for spins that can tilt. On 60 random magnets with small cells, in the DFT code but with older PAW data and coarser k-meshes, the spin–orbit part in its multicollinear form, which we trust less, differed from the projected form's by a median of 21%, and had the other sign for 6."}, "notes": ["In the calculated order, spins are opposed in all of the Mn–V2 pairs at 3.00 Å and in all of the Mn–V1 pairs at 3.07 Å. An element's sites are numbered as they come in the structure. The real crystal's pattern can be another.", "The anisotropy is for 0 K, and includes the dipolar energy. We haven't tested the orbital moments against measurements.", "The remaining notes are on the crystal's structure and ground state.", "In our tests on oxides, the gap in r²SCAN with a U missed measured ones by 0.5 eV on average, and was about as often too wide as too narrow.", "r²SCAN+U can choose the wrong magnetic order, or give one to a crystal that really has none."], "caution": "Some of these results are doubtful; see the notes after them.", "values": {"anisotropy_constant_MJ_per_m3": 0.016, "anisotropy_energy_meV_per_magnetic_atom": 0.0038, "easy_axis": "[1 0.14 −0.18]", "hard_axis": "[0.89 1 0.79]", "direction_is_clear_of_the_known_error": false, "spin_magnetisation_T": 0.11, "orbital_moments_μB": {"spins along [1 0.14 −0.18]": {"V1": -0.034, "V2": -0.032}, "spins along [0.40 −0.79 1]": {"V1": -0.034, "V2": -0.034}}}, "structure": {"cell": {"a": 5.226, "b": 5.243, "c": 5.515, "alpha": 89.34, "beta": 117.98, "gamma": 119.82}, "sites": [["Mn", "1a", 0, 0, 0], ["Zr", "1a", 0.9984, 0.4945, 0.4847], ["V", "1a", 0.576, 0.2864, 0.8586], ["V", "1a", 0.5754, 0.7887, 0.356], ["O", "1a", 0.069, 0.4101, 0.1448], ["O", "1a", 0.0877, 0.1742, 0.6431], ["O", "1a", 0.4684, 0.8943, 0.6377], ["O", "1a", 0.4918, 0.0703, 0.1499], ["O", "1a", 0.7345, 0.5561, 0.6367], ["O", "1a", 0.7364, 0.6625, 0.1548]], "relaxed_in": "r²SCAN+U (U = 1.7 eV on Mn and 1 eV on V)", "starting_structure": "a calculated one from the Alexandria database"}, "ground_state": {"method": "r²SCAN+U", "program": "dft", "energy_above_hull_meV_per_atom": 82, "magnetic_order": "ferrimagnetic"}, "notes_on_the_results": {"notes": ["These values may be far off, even in sign, since it is an insulator whose V has 2 of one spin's d orbitals, and none of the other's, over 80% full.", "Spin–orbit coupling is added to the collinear state by second variation. In r²SCAN the spin moments within atomic spheres are Mn 4.10, V1 −1.52, V2 −1.44, O4 0.04, O5 0.03 μB. This calculation leaves out the U, so its moments and gap differ from the ground state's. The magnetic atoms are taken to be those of Mn, V1 and V2. Without spin–orbit coupling, and on a rough k-mesh, the gap is about 0.5 eV.", "The easiest direction comes out as [1 0.14 −0.18]. Spins along [0.40 −0.79 1] cost 0.0038 meV per magnetic atom more, and along [0.89 1 0.79], the hardest, 0.0671. The barrier between the first two is K = 0.0163 MJ/m³, to within about 0.0074 from the k-points and their smearing. K is less than semilocal functionals usually miss by in an insulator, so which direction is easier isn't settled.", "In meV per magnetic atom, the energy along [0.40 −0.79 1] less that along [1 0.14 −0.18] is made of +0.0030 from spin–orbit coupling in second variation and +0.0008 from the dipolar fields between the atoms (without a sample's shape). Half the change in each element's spin–orbit energy is Mn −0.0017, Zr −0.0005, V +0.0049, O +0.0004. That splits what two elements cause together equally between them, and would add up to the first part if second order were exact.", "Orbital moments are means over a site's atoms, projected on orthogonalised (Löwdin) atomic orbitals, in second variation, and positive where parallel to the atom's spin.", "The anisotropy field 2|K|/M would be 0.389 T and the hardness 1.36, but no field, magnetic hardness or energy product is given as a value, since K's sign isn't settled.", "The dipolar part is summed over the spin density of the run without spin–orbit coupling. It leaves out each atom's field on itself, taking an atom to be all the points that lie nearest to it. With touching spheres as the atoms, it would be −0.0001 meV per magnetic atom, in place of +0.0008.", "In its projected form, r²SCAN sees the spin density only along the direction that is being tested, so a tilt of the spins away from that direction has no exchange field. Symmetry lets the spins cant when they lie along some of these directions. The projected form leaves out the energy of that canting, which can exceed the whole anisotropy, and reverse its sign. Second variation in the multicollinear form, which includes canting but can also give an ion a false anisotropy, above all one of spin ½, would make the whole energy along [0.40 −0.79 1] less that along [1 0.14 −0.18] +0.0098 meV per magnetic atom, in place of +0.0038.", "The finest k-mesh has 1,000 points, with a smearing of 0.05 eV. The directions are compared by their free energies at that smearing. The PAW data and the cutoff, of 594 eV, are the defaults of the DFT code."]}, "run_times": {"this_property": ["r²SCAN single point, 2 runs (10 atoms, spin-polarised): 62 s (100 k-points) and 62 s (5×5×5 k-mesh) on 4 vCPUs (Intel Xeon).", "NumPy and SciPy, dipolar sum over the spin density: 7 s on 4 vCPUs (Intel Xeon).", "r²SCAN single point with force-theorem magnetic anisotropy, continued from the converged state, 2 runs (10 atoms, 5×5×5 k-mesh, 10×10×10 k-mesh for the non-self-consistent bands, spin-polarised): 9.8 to 12 min each on 4 vCPUs (Intel Xeon).", "Together these used 95 vCPU-minutes."]}}